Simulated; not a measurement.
{"formula": "MnZnSb", "space_group": "P2_1/m", "property": "Mössbauer parameters", "of": {"nucleus": "121Sb"}, "method": {"name": "r²SCAN", "program": "dft", "known_error": "In our tests its isomer shifts missed 16 measured ones by 0.5 mm/s on average, and its quadrupole couplings missed 83 measured ones of various elements, three of them Sb's, by 10% in the median."}, "notes": ["The parameters are for atoms at rest. Velocities are for the γ ray of 37.13 keV. The coupling is eQVzz, for the ground level's tabulated quadrupole moment Q of −543 mb (Stone, IAEA, INDC(NDS)-0833, 2021).", "The hyperfine field rests on the calculated magnetic order, leaves out its orbital and dipolar parts, and isn't given as a value. At Sb in Pd₂MnSb it was 15% too large (Phys. Rev. C 13, OSTI 7362589).", "The isomer shift is against InSb, from the density at the nucleus by a straight line that is fitted to the measured shifts of 16 sites. In our tests that line put InSb itself at +0.47 mm/s, and not at zero. How well it ranks similar crystals hasn't been tested.", "Spin–orbit coupling is left out, which can move the gradients at and beside Sb. In our tests it moved some heavy elements' by next to nothing, and Bi's in Bi₂Se₃ by over half.", "The gradients are those of the magnetic state, whose order, uneven filling of the orbitals or slight distortion can give a site a gradient or an asymmetry that the structure's symmetry forbids.", "Where the asymmetry is near 1, the signs and Vzz's axis say little.", "The remaining notes are on the crystal's structure and ground state.", "r²SCAN can give a metal moments that are too large, or that the real one lacks, and can choose the wrong order.", "r²SCAN's large moments on Mn made several metals' volumes over 5% too large in our tests."], "caution": "The crystal's structure or ground state is in some doubt; see the notes after the results.", "values": {"sites": {"Sb": {"isomer_shift_mm_per_s": 0.31, "quadrupole_coupling_mm_per_s": 4.17, "Vzz_1e21_V_per_m2": -9.51, "asymmetry": 0.83, "Vzz_axis": "at 15° to its shortest bond (to Zn)", "contact_hyperfine_field_T": null}}}, "structure": {"cell": {"a": 4.337, "b": 4.227, "c": 6.192, "beta": 91.81}, "sites": [["Mn", "2e", 0.2269, 0.25, 0.4994], ["Zn", "2e", 0.7369, 0.25, 0.2258], ["Sb", "2e", 0.7242, 0.25, 0.7881]], "relaxed_in": "r²SCAN", "starting_structure": "a calculated one from the Open Quantum Materials Database"}, "ground_state": {"method": "r²SCAN", "program": "dft", "energy_above_hull_meV_per_atom": 38, "magnetic_order": "antiferromagnetic"}, "notes_on_the_results": {"notes": ["At Sb the calculation gives a contact hyperfine field of size 4.0 T.", "By Löwdin's projections, Sb's valence shell holds 1.79 s and 4.18 p electrons, of which the p orbital along the axis of Vzz holds 1.45 electrons, and the two across it 1.37 each on average. These counts move charge from anions to cations, so they compare only between sites with like neighbours, and to about 0.03 electron. In our tests an imbalance of under 0.2 electron followed the gradient poorly. In a few test crystals an s electron was worth about −19 mm/s of shift, and a p electron +1.", "The remaining notes are on the crystal's structure and ground state.", "The crystal's relaxation began in space group P4/nmm with 6 atoms in the primitive cell, and didn't keep that symmetry.", "Against the structure on which the magnetic orders were first compared, the lowest one's relaxation strains the crystal by up to 3.0% and shifts atoms by up to 0.11 Å."]}, "run_times": {"this_property": ["r²SCAN single point with electric field gradients, 2 runs (12 atoms, spin-polarised): 34 s (400 k-points) and 56 s (880 k-points) on 16 vCPUs (AMD EPYC).", "r²SCAN single point (12 atoms, 432 k-points, spin-polarised): 51 s on 16 vCPUs (AMD EPYC).", "Together these used 38 vCPU-minutes."]}}